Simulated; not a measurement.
{"formula": "WMoS4", "space_group": "P-3m1", "property": "point defect", "of": {"defect": "S on W's site"}, "method": {"name": "r²SCAN+rVV10 supercell at one k-point, searched from several starting structures in PBEsol, corrected for its size, and set against HSE06's band edges", "program": "VASP 6.6.1, with our DFT code for the band edges and the permittivity, and pydefect 0.10.1 for the correction", "known_error": "This sort of defect wasn't checked systematically, but donors' levels deeper than 0.1 eV were 0.4 eV from measured ones on average, and anion vacancies' 0.6 eV; formation energies were 0.5 eV off for Schottky and Frenkel pairs, nearly all in halides, and a like calculation of neutral oxygen vacancies was 0.8 eV off."}, "notes": ["Charges from +2 to −2 were calculated, in a supercell of 108 atoms whose images lie 9.5 Å apart. There, at one mean-value k-point, away from Γ, VASP relaxed 16 defect structures with PBEsol, and then, with r²SCAN+rVV10, the best at each charge that the defect held. A relaxation stops, often at its first step in the second functional, once it is predicted to gain under 4 meV more in the first or 8 meV in the second, and that gain is counted. One that runs out of steps may have up to 50 meV left. The size correction (after Kumagai and Oba) uses a static permittivity of 5.6 to 14.0 by axis.", "Only the nearest neighbours are listed, so longer bonds may be left out."], "caution": "Some of these results are doubtful; see the notes after them.", "values": {"stable_charges": null, "transition_levels": null, "formation_energy_with_fermi_level_at_valence_band_top_eV": null, "formation_energy_with_fermi_level_in_mid_gap_eV": null}, "structure": {"cell": {"a": 3.172, "c": 24.925}, "sites": [["W", "2d", "1/3", "2/3", 0.1253], ["Mo", "2d", "1/3", "2/3", 0.6247], ["S", "2d", "1/3", "2/3", 0.3128], ["S", "2d", "1/3", "2/3", 0.4377], ["S", "2d", "1/3", "2/3", 0.8121], ["S", "2d", "1/3", "2/3", 0.9374]], "relaxed_in": "r²SCAN+rVV10", "starting_structure": "a calculated one from the Alexandria database"}, "ground_state": {"method": "r²SCAN+rVV10", "program": "our DFT code", "energy_above_hull_meV_per_atom": 0, "magnetic_order": "none"}, "notes_on_the_results": {"notes": ["The band edges are HSE06's, by our DFT code, 1.3 eV apart. Aligned by the mean electrostatic potential, HSE06's valence-band top lies 0.25 eV below r²SCAN+rVV10's, and its conduction-band bottom 0.09 eV above r²SCAN+rVV10's, whose gap is 1.01 eV with the supercell's settings. These values leave out spin–orbit coupling, which narrows the ground state's gap by 0.02 eV. Unless it is said below, a deep level stays put while those edges move, so its depth changes by that edge's shift.", "The defect's levels aren't settled, since at a charge of −2 a run didn't finish or didn't settle.", "The study goes on without counting those runs of the defect, so none of the numbers below is settled. That leaves no calculated state at a charge of −2, though one there may be stable. It may lie far lower, so any formation energy below may be far too high, and any charge beyond those that were calculated is a guess. As the Fermi level rises through the gap, the defect's charge goes from 0 to −1. (0/−1) lies 0.87 eV above the valence-band top and 0.47 eV below the conduction-band bottom.", "At a charge of 0, it has 4 S at 2.29 Å and 2 W at 2.60 Å, where W had 6 S at 2.41 Å (of which 2 S are now 3.02 to 3.05 Å away), and lies 0.7 Å off the site. At a charge of −1, with one unpaired electron and 59% of the atoms' spin on two W, it has 4 S at 2.30 Å and 2 W at 2.61 Å, where W had 6 S at 2.41 Å (of which 2 S are now 3.04 Å away), and lies 0.7 Å off the site.", "Formation energy, not settled: 3.42 eV with the Fermi level in mid-gap (3.42 eV at the valence-band top and 2.95 eV at the conduction-band bottom), under the conditions of growth that favour the defect most, with chemical potentials, counted from the elements at 0 K, of 0.00 eV for S and −2.75 eV for W, in equilibrium with elemental S and solid MoS₂ from the Materials Project. Under the conditions that favour it least, it costs 4.12 eV more.", "At a charge of −1 the defect can capture a hole from the valence-band top, which frees 0.87 eV. Its luminescence isn't settled, since its levels aren't, so these numbers are only for information. The atoms then move, by 0.7 amu^½ Å in mass-weighted distance, and give 0.02 eV to phonons, so the emission peaks at 0.85 eV. They relax too little within the cell for the phonons' energy to be told from noise, but by a classical estimate the band is 0.08 eV wide at half its height at 300 K. As it came, that energy is 45 meV, for a Huang–Rhys factor of 0.5, which is only for information. The two states' parabolas cross 7.5 eV up, which is the classical barrier to capture without light. Any error in HSE06's gap passes into these energies.", "The remaining notes are on the crystal's structure and ground state.", "The crystal's relaxation moved far from the starting structure.", "At its size, the gap in r²SCAN+rVV10 is typically 20 to 40% too narrow, by our tests, and can be under half the real one."]}, "run_times": {"this_property": ["Our DFT code, r²SCAN single point, 2 runs (12 atoms): 4 s (49 k-points) and 21 s (225 k-points) on 4 vCPUs.", "Our DFT code, r²SCAN single point with band energies (12 atoms, 144 k-points, bands at 122 k-points): 8 s on 16 vCPUs (AMD EPYC).", "Our DFT code, r²SCAN single point with band energies, 3 runs (12 atoms, 144 k-points): from 6 s (bands at 21 k-points) to 20 s (bands at 17 k-points) on 4 vCPUs, summing to 34 s.", "Our DFT code, HSE06 single point with band energies (12 atoms, 144 k-points, bands at 1 k-point): 1.9 min on 16 vCPUs (AMD EPYC).", "Our DFT code, HSE06 single point (12 atoms, 144 k-points): 61 s on 16 vCPUs (AMD EPYC).", "Our DFT code, r²SCAN DFPT Γ-point phonons, permittivity and Born charges with their ground state (12 atoms, 144 k-points, further k-points of its own for the field's response): 44 s on 16 vCPUs (AMD EPYC).", "pydefect, finite-size charge corrections, 13 runs: 2 to 5 s each on 4 vCPUs, summing to 32 s.", "Its runs, timed or not, include those on the perfect crystal, and any on an element, but not those behind its hull of competing phases."]}}